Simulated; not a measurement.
{"formula": "Tm2Co3Si5", "space_group": "C2/c", "property": "relaxed structure and formation energy", "method": {"name": "r²SCAN", "program": "our DFT code", "known_error": "On magnetic metals in our tests, it missed measured formation enthalpies by 0.08 eV per atom and volumes by 2% on average. Its competing phases and elements may have used one too. Put on one zero, their energies agreed within 0.13 meV per atom in nine of ten, but about one magnetic run in fifty ended in another state."}, "notes": ["A learned potential took the relaxation's first steps, and DFT finished it. No distortion of lower symmetry was looked for, except any that an order of spins or orbitals brings, so the crystal may be unstable against one.", "The hull is built from a list of measured and predicted phases of these elements, in the same method. Most of those were relaxed by a learned potential and then loosely by DFT, which in a few left the potential's cell as it was.", "The states at the Fermi level are averaged over about 0.1 eV.", "A label such as Co1 counts that element's sites, in the structure's order.", "The formation energy is relative to hcp Tm (taken without spin, though weak 5d moments would lower it by about 25 meV per atom), ferromagnetic fcc Co (lower in r²SCAN than its usual form) and diamond Si.", "Tm is calculated as trivalent, with its 4f electrons held in the core, so their moment and levels are left out. Its PAW file is pslibrary's, regenerated with an added f projector that was set by agreement with VASP.", "Holding 4f in the core leaves false steps in formation energy from one lanthanide to the next. The energy above the hull mostly cancels these steps. r²SCAN puts the magnetic metals Cr, Fe and Co too low in energy beside many of their compounds, so one that has been made can seem unstable, most of all where that element is among its competing phases. In our tests, the formation energies of CoSb, Co₂P, Zr₂Co, HfCo₂, FeGe, FeSi and Cr₃Si lay about 0.1 to 0.2 eV per atom above measured ones, but those of Pt's alloys with Cr or Fe (CrPt₃, FePt, FePt₃ and Fe₃Pt) lay about as far below. A frozen 4f shell overstates the lanthanides' contraction. In our r²SCAN tests against measured cells, insulators' volumes were typically 2% too large with Pr or Nd and 1 to 2% too small with Dy to Tm, against 0.5% too large with Y, La or Lu.", "r²SCAN can give a metal moments that are too large, or that the real one lacks, and can choose the wrong order."], "caution": "Some of these results are doubtful; see the notes after them.", "structure": {"cell": {"a": 10.591, "b": 11.284, "c": 5.427, "beta": 118.5}, "sites": [["Tm", "8f", 0.233, 0.1367, 0.235], ["Co", "4e", 0, 0.5037, 0.25], ["Co", "8f", 0.0988, 0.1387, 0.6274], ["Si", "4e", 0, 0.0121, 0.25], ["Si", "4e", 0, 0.2703, 0.25], ["Si", "4e", 0, 0.7138, 0.25], ["Si", "8f", 0.1638, 0.4014, 0.1657]], "relaxed_in": "r²SCAN", "before_relaxation": {"source": "a calculated one from the Materials Project", "space_group": "Ibam", "cell": {"a": 9.383, "b": 11.172, "c": 5.458}, "sites": [["Tm", "8j", 0.2326, 0.3648, 0], ["Co", "4a", 0, 0, 0.25], ["Co", "8j", 0.1078, 0.6388, 0], ["Si", "4b", 0.5, 0, 0.25], ["Si", "8g", 0, 0.2249, 0.25], ["Si", "8j", 0.1595, 0.0993, 0]]}}, "values": {"formation_energy_eV_per_atom": -0.728, "energy_above_hull_meV_per_atom": 0, "band_gap_eV": 0.0, "states_at_fermi_level_per_eV_per_atom": 0.37, "unenhanced_sommerfeld_coefficient_mJ_per_K2_per_mol_of_atoms": 0.87, "density_g_per_cm3": 7.63, "volume_Å3_per_atom": 14.25, "magnetic_order_without_4f_moments": "ferromagnetic", "kind_of_order_is_decided_in_this_method": false, "net_moment_without_4f_moments_μB_per_formula_unit": 0.63, "dimensions_of_bonding": 3, "is_polar": false, "nearest_neighbours_Å": {"Co–Si": 2.23, "Tm–Si": 2.82}, "neighbours": {"Tm": "10 Si at 2.82 to 3.11 Å and 5 Co at 2.90 to 3.17 Å", "Co1": "6 Si at 2.30 to 2.63 Å, 2 Co at 2.71 Å and 2 Tm at 3.17 Å", "Co2": "5 Si at 2.23 to 2.34 Å, 4 Tm at 2.90 to 3.10 Å and 1 Co at 2.97 Å", "Si1": "4 Co (2 at 2.26 and 2 at 2.30 Å), 3 Si (2 at 2.73 and 1 at 2.91 Å) and 4 Tm (2 at 2.87 and 2 at 3.10 Å)", "Si2": "3 Co (2 at 2.34 and 1 at 2.63 Å), 4 Si (2 at 2.48 and 2 at 2.72 Å) and 4 Tm (2 at 2.93 and 2 at 3.06 Å) [1 more Si at 2.91 Å]", "Si3": "3 Co (2 at 2.23 and 1 at 2.37 Å), 4 Si (2 at 2.46 and 2 at 2.72 Å) and 4 Tm (2 at 2.92 and 2 at 3.11 Å)", "Si4": "3 Co (1 at 2.26, 1 at 2.30 and 1 at 2.35 Å), 2 Si at 2.46 and 2.48 Å and 4 Tm at 2.82 to 3.06 Å"}, "shortest_distances_of_other_pairs_Å": {"Tm–Tm": 3.74}, "lowest_mixture_of_other_formulas": [{"formula": "TmCoSi2", "space_group": "Cmcm", "share_of_atoms": 0.6, "formation_energy_eV_per_atom": -0.75, "structure_is_from": "the Materials Project"}, {"formula": "TmCo2Si2", "space_group": "I4/mmm", "share_of_atoms": 0.25, "formation_energy_eV_per_atom": -0.78, "structure_is_from": "the Materials Project"}, {"formula": "CoSi2", "space_group": "Fm-3m", "share_of_atoms": 0.15, "formation_energy_eV_per_atom": -0.401, "structure_is_from": "the Materials Project"}], "energy_above_that_mixture_meV_per_atom": -22}, "notes_on_the_results": {"notes": ["The crystal's relaxation began in space group Ibam with 20 atoms in the primitive cell, and didn't keep that symmetry.", "Another structure of this formula, one from the Materials Project in space group Ibam, lies 6 meV per atom above the crystal.", "The relaxed crystal is itself among the listed phases, one built by analogy with a form of Lu₂Co₃Si₅.", "The magnetic order is undecided, since an order that lay near or below parallel spins in rougher runs has no final run on this structure."]}, "run_times": {"relaxation_and_ground_state": ["The learned potential PET-OMat, first guess at the structure, which DFT may not use (20 atoms): 9 s on 4 vCPUs (AMD EPYC).", "Our DFT code, r²SCAN single point (20 atoms, 45 k-points, spin-polarised): 20 s on 4 vCPUs (AMD EPYC).", "Our DFT code, r²SCAN single point, 14 runs: from 10 s (20 atoms, 192 k-points, light settings) to 4.0 min (80 atoms, 96 k-points, spin-polarised) on 16 vCPUs (AMD EPYC), summing to 16 min.", "Our DFT code, r²SCAN relaxation, 5 runs (spin-polarised): from 31 s (20 atoms, 144 k-points, 5 steps) to 4.3 min (40 atoms, 96 k-points, 7 steps) on 16 vCPUs (AMD EPYC), summing to 14 min.", "Our DFT code, r²SCAN single point, 3 runs (spin-polarised, light settings): from 1.8 min (20 atoms, 192 k-points) to 5.5 min (40 atoms, 96 k-points) on 16 vCPUs (AMD EPYC), summing to 9.3 min.", "Our DFT code, r²SCAN single point with band energies (20 atoms, 378 k-points, bands at 454 k-points, spin-polarised): 2.3 min on 16 vCPUs (AMD EPYC).", "Together these used 11 vCPU-hours."]}}